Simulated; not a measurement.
{"formula": "Cd3(AsO4)2", "space_group": "P2_1/c", "property": "point defect", "of": {"defect": "Li on Cd's site", "site": ["Cd", "4e", 0.356, 0.692, 0.6305]}, "method": {"name": "DD-RSH-CAM supercell at one k-point, with the atoms held where r²SCAN left them after a search in PBEsol, and corrected for its size", "program": "VASP 6.6.1, with our DFT code for the band gap and the permittivities, and pydefect 0.10.1 for the correction", "known_error": "Four deep acceptors' levels were 0.4 to 1.2 eV deeper than measured."}, "notes": ["Charges from +1 to −1 were calculated, in a supercell of 104 atoms whose images lie 10.6 Å apart. There, at one mean-value k-point, away from Γ, VASP relaxed twelve defect structures with PBEsol, and then, with r²SCAN, the best at each charge that the defect held. A relaxation stops, often at its first step in the second functional, once it is predicted to gain under 4 meV more in the first or 8 meV in the second, and that gain is counted. One that runs out of steps may have up to 50 meV left. The size correction (after Kumagai and Oba) uses a static permittivity of 10.3 to 11.6 by axis. Of three sites it is on the one that is lowest at a charge of −1, by 0.05 and 0.07 eV in PBEsol. Its other charges were started only there, and on another site its levels may differ.", "This Li has no valence electron left to give once the defect's charge is −1, so at +1 the further holes are on the host's atoms. Only the nearest neighbours are listed, so longer bonds may be left out.", "The remaining notes are on the crystal's structure and ground state.", "The gap of an oxide of Zn, Cd, In or tetravalent Sn in r²SCAN is often half the real one."], "caution": "Some of these results are doubtful; see the notes after them.", "values": {"host_band_gap_eV": 5.33, "stable_charges": [1, 0, -1], "transition_levels": [{"charges": "+1/0", "above_valence_band_eV": 1.17, "below_conduction_band_eV": 4.17}, {"charges": "0/-1", "above_valence_band_eV": 2.08, "below_conduction_band_eV": 3.25}]}, "structure": {"cell": {"a": 9.283, "b": 12.048, "c": 6.634, "beta": 98.36}, "sites": [["Cd", "4e", 0.0513, 0.1165, 0.1557], ["Cd", "4e", 0.2817, 0.0809, 0.666], ["Cd", "4e", 0.356, 0.692, 0.6305], ["As", "4e", 0.082, 0.6366, 0.8922], ["As", "4e", 0.3931, 0.0877, 0.187], ["O", "4e", 0.0764, 0.2043, 0.5972], ["O", "4e", 0.0787, 0.5669, 0.6697], ["O", "4e", 0.1204, 0.5624, 0.1089], ["O", "4e", 0.2115, 0.7345, 0.8759], ["O", "4e", 0.2644, 0.0761, 0.9812], ["O", "4e", 0.2921, 0.1341, 0.3617], ["O", "4e", 0.47, 0.5383, 0.7518], ["O", "4e", 0.477, 0.6813, 0.3457]], "relaxed_in": "r²SCAN", "starting_structure": "a measured one from the Crystallography Open Database"}, "ground_state": {"method": "r²SCAN", "program": "our DFT code", "energy_above_hull_meV_per_atom": 0, "magnetic_order": "none"}, "notes_on_the_results": {"notes": ["VASP then ran DD-RSH-CAM on three of the defect's structures and on the perfect cell, with the atoms held. Those are the states that were stable in r²SCAN or might become so, and the hybrid hasn't tested any other charge. The valence-band top is the perfect cell's highest level, moved by r²SCAN's step from its k-point to the true top, and the gap of 5.3 eV is DD-RSH-CAM's by our DFT code. DD-RSH-CAM's share of exact exchange falls from 100% at short range to 29% at long range, which is the inverse of the crystal's electronic permittivity, and is half way between at 0.4 Å.", "As the Fermi level rises through the gap, the defect's charge goes from +1 to 0, then −1. (+1/0) lies 1.17 eV above the valence-band top and 4.17 eV below the conduction-band bottom. (0/−1) lies 2.08 eV above the valence-band top and 3.25 eV below the conduction-band bottom.", "Counting from the valence-band top, the study from r²SCAN's energies, in HSE06's gap of 3.5 eV, has (+1/0) unsettled at 0.03 eV; (0/−1) at 1.16 eV. That puts (0/−1) 2.34 eV below HSE06's conduction-band bottom. That study's energy at a charge of 0 isn't plain r²SCAN's, whose self-interaction tends to spread a carrier. The trapped hole's energy is taken from its orbital, as calculated in the same structure without that carrier.", "At a charge of −1, it has 5 O at 2.01 to 2.31 Å, where Cd had 5 O at 2.19 to 2.34 Å. At a charge of 0, with one unpaired electron and 68% of the atoms' spin on one O, it has 5 O at 2.02 to 2.42 Å, where Cd had 5 O at 2.19 to 2.34 Å. At a charge of +1, it has 4 O at 1.92 to 1.98 Å, where Cd had 5 O at 2.19 to 2.34 Å (of which 1 O is now 2.89 Å away), and lies 0.8 Å off the site, and 2 O atoms have moved 1.0 to 1.1 Å off their sites, and two O have formed a bond of 1.52 Å.", "At a charge of +1, DD-RSH-CAM leaves a force of 2.5 eV/Å, net of any in the perfect cell, on an atom, so that state might gain up to some tenths of an eV by relaxing. With self-interaction taken out, the study in r²SCAN traps a hole 1.16 eV from the valence-band top, at a charge of 0. Methods can differ by half an eV or more on such a carrier, even on one structure.", "In the study in r²SCAN, the last hole at a charge of +1 is bound hardly more deeply, if at all, than one that traps itself in the perfect crystal, which gains 0.92 eV with its self-interaction avoided. So it may belong or pass to the host, and that charge may not be stable. In our tests on nine oxides of Zn, Cd or main-group metals, DD-RSH-CAM's gap was always wider than the measured one, by 0.7 eV on average. So this gap may be too wide, and levels may lie nearer one edge or both than is given."]}, "run_times": {"this_property": ["Our DFT code, r²SCAN DFPT permittivity and Born charges with their ground state (52 atoms, 24 k-points, further k-points of its own for the field's response): 2.9 min on 16 vCPUs (AMD EPYC).", "Our DFT code, RPA@r²SCAN dielectric matrix at one q-point with its ground state (52 atoms, 2 k-points, 3,062 empty bands, 100 eV screening cutoff): 7.8 min on 16 vCPUs (Intel Xeon).", "Our DFT code, DD-RSH-CAM single point (52 atoms, 12 k-points): 4.8 min on 32 vCPUs (AMD EPYC).", "Our DFT code, DD-RSH-CAM's screened stand-in single point with band energies (52 atoms, 12 k-points, bands at 1 k-point): 9.2 min on 32 vCPUs (Intel Xeon).", "Our DFT code, r²SCAN single point (52 atoms, 12 k-points): 28 s on 4 vCPUs (AMD EPYC).", "Our DFT code, HSE06 single point with band energies (52 atoms, 12 k-points, bands at 1 k-point): 5.1 min on 32 vCPUs (AMD EPYC).", "Our DFT code, r²SCAN single point with band energies (52 atoms, 45 k-points, bands at 4 k-points): 31 s on 16 vCPUs (AMD EPYC).", "Our DFT code, r²SCAN DFPT Γ-point phonons, permittivity and Born charges with their ground state (52 atoms, 24 k-points, further k-points of its own for the field's response): 10 min on 16 vCPUs (AMD EPYC).", "pydefect, finite-size charge corrections, 22 runs: 2 to 7 s each on 4 vCPUs (AMD EPYC), summing to 68 s.", "Its runs, timed or not, include those on the perfect crystal, and the semilocal search for the defect's structures."]}}